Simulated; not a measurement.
{"formula": "Ti4Cu2O", "space_group": "Fd-3m", "property": "plasma frequency and Fermi velocity", "method": {"name": "r²SCAN", "program": "The DFT code and BoltzTraP2 26.3.1", "known_error": "In our tests on 28 metals, its plasma frequencies missed the measured ones by 13% in the median and were mostly too high, most of all in the magnets Fe and FeSn, at 1.7 and 2.6 times the measured."}, "notes": ["These are the figures of the magnetic order that is given, and can change much with that order.", "The remaining notes are on the crystal's structure and ground state.", "r²SCAN can give a metal moments that are too large, or that the real one lacks, and can choose the wrong order."], "caution": "Some of these results are doubtful; see the notes after them.", "values": {"plasma_frequency_eV": null, "rms_fermi_velocity_1e5_m_per_s": null, "resistivity_times_mean_free_path_1e-16_ohm_m2": null, "spin_polarisation_of_current_percent": null}, "structure": {"origin_choice": 2, "cell": {"a": 11.391}, "sites": [["Ti", "16c", 0, 0, 0], ["Ti", "48f", 0.4417, 0.125, 0.125], ["Cu", "32e", 0.2089, 0.2089, 0.2089], ["O", "16d", 0.5, 0.5, 0.5]], "relaxed_in": "r²SCAN", "starting_structure": "a measured one from the Crystallography Open Database"}, "ground_state": {"method": "r²SCAN", "program": "dft", "energy_above_hull_meV_per_atom": 0, "magnetic_order": "ferromagnetic", "kind_of_order_is_decided_in_this_method": false}, "notes_on_the_results": {"notes": ["BoltzTraP2 interpolated the bands from 364 irreducible k-points. The sums over the Fermi surface are at 300 K, without spin–orbit coupling. The plasma frequency is Drude's, unscreened. All electrons are taken to have one mean free path λ, which isn't calculated. Correlations that make electrons heavier are left out. The figures below failed a check, so they are only a guide, and aren't given as values.", "The plasma frequency is 1.77 eV in all directions. The root-mean-square velocity is 1.66 × 10⁵ m/s.", "The resistivity times λ is 29.4 × 10⁻¹⁶ Ω m² in all directions.", "The mean plasma frequency is 1.41 eV for the majority spin and 1.08 eV for the minority spin, which add in squares. In these sums the two spins have 0.23 and 0.35 states per eV and atom, with root-mean-square velocities of 2.10 and 1.29 × 10⁵ m/s. With one relaxation time, the current's spin polarisation is 26%, in favour of the majority spin.", "These figures aren't quite converged: between the two densest k-meshes that were used, the plasma frequency differs by 6%.", "These figures fail our check of the slopes at some points, where the interpolated ones are about 11% too shallow.", "The remaining notes are on the crystal's structure and ground state.", "The magnetic order is undecided, since the lowest states are too close to rank with confidence."]}, "run_times": {"this_property": ["r²SCAN single point with band energies, 14 runs (28 atoms, 6×6×6 k-mesh, spin-polarised): from 23 s (bands at 16 k-points) to 3.3 min (bands at 182 k-points) on 16 vCPUs, summing to 27 min.", "BoltzTraP2, band interpolation and Boltzmann transport, 5 runs (28 atoms, 32 bands): from 3 s (72 irreducible k-points) to 13 s (364 irreducible k-points) on 4 vCPUs (AMD EPYC), summing to 28 s.", "Together these used 7.1 vCPU-hours."]}}